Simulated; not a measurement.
{"formula": "La2Cu2Au3", "space_group": "Cmcm", "property": "electric field gradients and quadrupole couplings", "method": {"name": "r²SCAN", "program": "dft", "known_error": "These runs use's own PAW data, which differ from the ground state's."}, "notes": ["The gradients are for atoms at rest. Vzz is the tensor's principal value of largest size. A coupling is the size of eQVzz/h, for the isotope's tabulated quadrupole moment Q (Stone, IAEA, INDC(NDS)-0833, 2021). A site's number counts its element's sites in the structure's order.", "Spin–orbit coupling is left out, which can move the gradients at and beside Au. In our tests it moved some heavy elements' by next to nothing, and Bi's in Bi₂Se₃ by over half."], "caution": "Some of these results are doubtful; see the notes after them.", "structure": {"cell": {"a": 4.199, "b": 19.538, "c": 7.434}, "sites": [["La", "4c", 0, 0.062, 0.25], ["La", "4c", 0, 0.8354, 0.25], ["Cu", "8f", 0, 0.3056, 0.5537], ["Au", "4c", 0, 0.2203, 0.25], ["Au", "8f", 0, 0.4336, 0.0601]], "relaxed_in": "r²SCAN", "starting_structure": "a calculated one from the Alexandria database"}, "values": {"sites": {"La1": {"Vzz_1e21_V_per_m2": 1.89, "asymmetry": 0.52, "isotope": "139La", "quadrupole_coupling_size_MHz": 9.43, "highest_NQR_line_MHz": 1.96}, "La2": {"Vzz_1e21_V_per_m2": 4.14, "asymmetry": 0.71, "isotope": "139La", "quadrupole_coupling_size_MHz": 20.6, "highest_NQR_line_MHz": 4.18}, "Cu": {"Vzz_1e21_V_per_m2": 0.58, "asymmetry": 0.83, "isotope": "63Cu", "quadrupole_coupling_size_MHz": 3.1, "highest_NQR_line_MHz": 1.72}, "Au1": {"Vzz_1e21_V_per_m2": 31.8, "asymmetry": 0.48, "Vzz_axis": "along b", "isotope": "197Au", "quadrupole_coupling_size_MHz": 420, "highest_NQR_line_MHz": 218}, "Au2": {"Vzz_1e21_V_per_m2": 27.3, "asymmetry": 0.94, "Vzz_axis": "along a", "isotope": "197Au", "quadrupole_coupling_size_MHz": 361, "highest_NQR_line_MHz": 205}}}, "ground_state": {"method": "r²SCAN", "program": "dft", "energy_above_hull_meV_per_atom": 43, "magnetic_order": "none"}, "notes_on_the_results": {"notes": ["By Löwdin's projections in the DFT code, Au1's d orbitals hold 9.66 electrons, and dxy + dx²−y² − (dxz + dyz)/2 − dz² is +0.03, with z along the axis of Vzz; Au2's d orbitals hold 9.63 electrons, and dxy + dx²−y² − (dxz + dyz)/2 − dz² is +0.01, with z along the axis of Vzz. These counts move charge from anions to cations, so they compare only between sites with like neighbours, and to about 0.03 electron. A positive imbalance makes Vzz more positive, but uneven p orbitals, which aren't counted, often outweigh it.", "The gradient at Au1 and Au2 is less sure than the known error says. Those of linear gold(I) were 11 to 38% too small, and those of square-planar gold(III) up to 1.9 mm/s off, most of all where the measured one is near zero.", "At La1, La2 and Cu, a coarser mesh of k-points may change the gradient by up to a quarter, or by 0.04 × 10²¹ V/m² where it is small.", "Where the asymmetry is near 1, Vzz's sign and axis say little."]}, "run_times": {"this_property": ["r²SCAN single point with electric field gradients (14 atoms, 756 k-points): 2.2 min on 4 vCPUs (Intel Xeon).", "r²SCAN single point with electric field gradients on a coarser k-mesh as a check (14 atoms, 320 k-points): 48 s on 4 vCPUs (Intel Xeon).", "r²SCAN single point (14 atoms, 320 k-points): 26 s on 16 vCPUs (AMD EPYC).", "Together these used 19 vCPU-minutes."]}}